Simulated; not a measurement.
{"formula": "PdAuSn6", "space_group": "C2/m", "property": "electric field gradients and quadrupole couplings", "method": {"name": "r²SCAN", "program": "our DFT code", "known_error": "These runs use's own PAW data, which differ from the ground state's."}, "notes": ["The gradients are for atoms at rest. Vzz is the tensor's principal value of largest size. A coupling is the size of eQVzz/h, for the isotope's tabulated quadrupole moment Q (Stone, IAEA, INDC(NDS)-0833, 2021). A site's number counts its element's sites in the structure's order.", "Spin–orbit coupling is left out, which can move the gradients at and beside Au and Sn. In our tests it moved some heavy elements' by next to nothing, and Bi's in Bi₂Se₃ by over half.", "The remaining notes are on the crystal's structure and ground state.", "r²SCAN puts grey tin, the reference for Sn, about 0.1 eV per atom too far below white tin, the metal (against the real difference in Mehl et al., arXiv:2010.07168). So a metal's formation energy can be about 0.1 eV too high for each Sn atom, as our fit to measured intermetallics also finds, with a wide scatter. That changes its energy above the hull only where elemental Sn is a competing phase."], "caution": "Some of these results are doubtful; see the notes after them.", "structure": {"cell": {"a": 13.659, "b": 9.54, "c": 9.517, "beta": 135.61}, "sites": [["Pd", "4e", 0.25, 0.25, 0], ["Au", "4f", 0.25, 0.25, 0.5], ["Sn", "4i", 0.1578, 0, 0.9898], ["Sn", "4i", 0.1491, 0, 0.2945], ["Sn", "8j", 0.0028, 0.3437, 0.6584], ["Sn", "8j", 0.1562, 0.3457, 0.1488]], "relaxed_in": "r²SCAN", "starting_structure": "a calculated one from the Alexandria database"}, "values": {"sites": {"Pd": {"Vzz_1e21_V_per_m2": 1.74, "asymmetry": 0.28, "isotope": "105Pd", "quadrupole_coupling_size_MHz": 27.8, "highest_NQR_line_MHz": 8.23}, "Au": {"Vzz_1e21_V_per_m2": 5.65, "asymmetry": 0.16, "Vzz_axis": "at 65° to its shortest bond (to Sn)", "isotope": "197Au", "quadrupole_coupling_size_MHz": 74.8, "highest_NQR_line_MHz": 37.5}, "Sn1": {"Vzz_1e21_V_per_m2": -11.2, "asymmetry": 0.85}, "Sn2": {"Vzz_1e21_V_per_m2": 4.49, "asymmetry": 0.21}, "Sn3": {"Vzz_1e21_V_per_m2": -7.43, "asymmetry": 0.22}, "Sn4": {"Vzz_1e21_V_per_m2": -8.22, "asymmetry": 0.13}}}, "ground_state": {"method": "r²SCAN", "program": "our DFT code", "energy_above_hull_meV_per_atom": 82, "magnetic_order": "none"}, "notes_on_the_results": {"notes": ["At Au, a coarser mesh of k-points changes the gradient by 9%.", "By Löwdin's projections in our DFT code, Au's d orbitals hold 9.55 electrons, and dxy + dx²−y² − (dxz + dyz)/2 − dz² is −0.03, with z along the axis of Vzz. These counts move charge from anions to cations, so they compare only between sites with like neighbours, and to about 0.03 electron. A positive imbalance makes Vzz more positive, but uneven p orbitals, which aren't counted, often outweigh it.", "The gradient at Pd is what is left of large parts that cancel. In our repeats of gradients over 0.3 × 10²¹ V/m² that passed our other checks, our DFT code's and VASP's sizes differed by over a quarter at 3 of 36 sites of Pd.", "The gradient at Au is less sure than the known error says. Those of linear gold(I) were 11 to 38% too small, and those of square-planar gold(III) up to 1.9 mm/s off, most of all where the measured one is near zero.", "At Pd, Sn1, Sn2, Sn3 and Sn4, a coarser mesh of k-points may change the gradient by up to a quarter, or by 0.04 × 10²¹ V/m² where it is small.", "Where the asymmetry is near 1, Vzz's sign and axis say little."]}, "run_times": {"this_property": ["Our DFT code, r²SCAN single point with electric field gradients (16 atoms, 500 k-points): 67 s on 16 vCPUs (Intel Xeon).", "Our DFT code, r²SCAN single point with electric field gradients on a coarser k-mesh as a check (16 atoms, 6×6×6 k-mesh): 3.1 min on 4 vCPUs (Intel Xeon).", "Our DFT code, r²SCAN single point (16 atoms, 6×6×6 k-mesh): 17 s on 16 vCPUs (AMD EPYC).", "Together these used 35 vCPU-minutes."]}}